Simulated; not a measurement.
{"formula": "Ca2Fe2CP2", "space_group": "C2/m", "property": "orbital make-up of the electronic states", "method": {"name": "r²SCAN, with Löwdin's projections of the states", "program": "our DFT code", "known_error": "In our tests on 61 crystals, our DFT code and VASP agreed within 0.05 eV on a centre and 1 point on a share nine times in ten, but another choice of orbitals often changes a share by 10 to 60% of itself, and typically moves a centre by 0.1 eV, or by 0.3 for an early metal's d and 0.7 for a metal's p."}, "notes": ["Our DFT code projects the states on free atoms' orbitals, made orthogonal by Löwdin's method, and our own script averages over energy, so counts and shares are approximate.", "A shell's centre is the mean energy of the middle 80% of its filled states, over all its element's atoms, and its marks are the means around their 10% and 90% points. Its count includes its share of the bonds, so a formally empty shell has one too.", "Energies are from the Fermi level, and states are counted down to −12 eV, or −17 for C 2p and P 3p. A shell may have gaps between its marks, so its centre is a mean and needn't be a level. Weight in a distant band can pull a mark far out, and the centre too.", "Densities of states are of both spins, and are converged to about 5%, except beside narrow peaks and in dips. Those at the Fermi level are averaged over about 0.1 eV, so beside a steep edge they take in its tail.", "The rest of the states lies in shells that aren't named, such as most elements' outer s, or in no orbital, as between the atoms. Most metals' empty p shells aren't projected on, so their neighbours' counts and shares take in part of that weight.", "The empty d shell of Ca is projected on for the shares, and not for the counts.", "The d shell of Ca is wide enough to take in part of the neighbours' states, so its weight at the Fermi level can be too high.", "The remaining notes are on the crystal's structure and ground state.", "r²SCAN puts the magnetic metals Cr, Fe and Co too low in energy beside many of their compounds, so one that has been made can seem unstable, most of all where that element is among its competing phases.", "r²SCAN can give a metal moments that are too large, or that the real one lacks, and can choose the wrong order."], "caution": "The crystal's structure or ground state is in some doubt; see the notes after the results.", "values": {"filled_shells": {"Fe 3d": {"electrons_per_atom": 6.9, "centre_eV": -2.68, "lower_mark_eV": -4.8, "upper_mark_eV": -0.7}, "C 2p": {"electrons_per_atom": 3.5, "centre_eV": -3.43, "lower_mark_eV": -5.0, "upper_mark_eV": -1.2}, "P 3p": {"electrons_per_atom": 4.2, "centre_eV": -3.75, "lower_mark_eV": -5.3, "upper_mark_eV": -1.3}}, "states_at_the_fermi_level_per_eV_per_atom": 0.23, "mean_states_per_eV_per_atom_in_ranges_from_the_fermi_level": {"−1.5 to 0 eV": 0.64, "−0.3 to 0 eV": 0.29, "0 to 0.3 eV": 0.35, "0 to 1.5 eV": 0.44}, "shares_at_the_fermi_level_percent": {"Fe 3d": 53, "P 3p": 19, "Ca 3d": 15, "C 2p": 5, "the rest": 8}, "states_at_the_fermi_level_per_eV_per_atom_of_its_element": {"Ca 3d": 0.12, "Fe 3d": 0.42, "C 2p": 0.087, "P 3p": 0.15}}, "structure": {"cell": {"a": 10.726, "b": 3.792, "c": 6.737, "beta": 124.77}, "sites": [["Ca", "4i", 0.4411, 0, 0.6937], ["Fe", "4i", 0.1868, 0, 0.0703], ["C", "2a", 0, 0, 0], ["P", "4i", 0.1884, 0, 0.7387]], "relaxed_in": "r²SCAN", "starting_structure": "a calculated one from the Alexandria database"}, "ground_state": {"method": "r²SCAN", "program": "our DFT code", "energy_above_hull_meV_per_atom": 83, "magnetic_order": "antiferromagnetic"}, "notes_on_the_results": {"notes": ["Within 1.5 eV of the Fermi level the density of states, per eV and atom and averaged over about 0.1 eV, is highest (0.97) at −1.40 eV. It stays above half of that from −1.73 to −0.43 eV, which reaches beyond those 1.5 eV. Within 1.5 eV of the Fermi level it is lowest (0.21) at −0.05 eV.", "The remaining notes are on the crystal's structure and ground state.", "In its magnetic order, a distortion shifts atoms by up to 0.01 Å, which is averaged out in the structure that is given."]}, "run_times": {"this_property": ["Our DFT code, r²SCAN single point with density of states, 2 runs (28 atoms, 120 k-points, 720-point k-mesh for the density of states, spin-polarised): 4.1 to 4.3 min each on 16 vCPUs (AMD EPYC).", "Of these, the runs added for the analysis of the shells (methods run: r²SCAN) used 65 vCPU-minutes.", "Of these, the runs added for the analysis of the Fermi level (methods run: r²SCAN) used 70 vCPU-minutes.", "A calculation may also rest on runs that weren't added for it."]}}